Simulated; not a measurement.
{"formula": "SrRhGa", "space_group": "P4/nmm", "property": "orbital make-up of the electronic states", "method": {"name": "r²SCAN, with Löwdin's projections of the states", "program": "our DFT code", "known_error": "In our tests on 61 crystals, our DFT code and VASP agreed within 0.05 eV on a centre and 1 point on a share nine times in ten, but another choice of orbitals often changes a share by 10 to 60% of itself, and typically moves a centre by 0.1 eV, or by 0.3 for an early metal's d and 0.7 for a metal's p."}, "notes": ["Our DFT code projects the states on free atoms' orbitals, made orthogonal by Löwdin's method, and our own script averages over energy, so counts and shares are approximate.", "A shell's centre is the mean energy of the middle 80% of its filled states, over all its element's atoms, and its marks are the means around their 10% and 90% points. Its count includes its share of the bonds, so a formally empty shell has one too.", "Energies are from the Fermi level, and states are counted down to −12 eV, or −17 for Ga 4s and Ga 4p. A shell may have gaps between its marks, so its centre is a mean and needn't be a level. Weight in a distant band can pull a mark far out, and the centre too.", "Densities of states are of both spins, and are converged to about 5%, except beside narrow peaks and in dips. Those at the Fermi level are averaged over about 0.1 eV, so beside a steep edge they take in its tail.", "The rest of the states lies in shells that aren't named, such as most elements' outer s, or in no orbital, as between the atoms. Most metals' empty p shells aren't projected on, so their neighbours' counts and shares take in part of that weight.", "The empty d shell of Sr is projected on for the shares, and not for the counts.", "The d shell of Sr is wide enough to take in part of the neighbours' states, so its weight at the Fermi level can be too high."], "structure": {"origin_choice": 2, "cell": {"a": 4.398, "c": 7.42}, "sites": [["Sr", "2c", 0.25, 0.25, 0.3054], ["Rh", "2a", 0.75, 0.25, 0], ["Ga", "2c", 0.25, 0.25, 0.8369]], "relaxed_in": "r²SCAN", "starting_structure": "a calculated one from the Open Quantum Materials Database"}, "values": {"filled_shells": {"Rh 4d": {"electrons_per_atom": 8.5, "centre_eV": -2.53, "lower_mark_eV": -4.1, "upper_mark_eV": -1.3}, "Ga 4s": {"electrons_per_atom": 1.4, "centre_eV": -6.55, "lower_mark_eV": -7.7, "upper_mark_eV": -2.1}, "Ga 4p": {"electrons_per_atom": 2.5, "centre_eV": -2.42, "lower_mark_eV": -4.1, "upper_mark_eV": -0.6}}, "states_at_the_fermi_level_per_eV_per_atom": 0.21, "mean_states_per_eV_per_atom_in_ranges_from_the_fermi_level": {"−1.5 to 0 eV": 0.53, "−0.3 to 0 eV": 0.16, "0 to 0.3 eV": 0.37, "0 to 1.5 eV": 0.7}, "shares_at_the_fermi_level_percent": {"Sr 4d": 39, "Ga 4p": 26, "Rh 4d": 23, "Ga 4s": 2, "the rest": 11}, "states_at_the_fermi_level_per_eV_per_atom_of_its_element": {"Sr 4d": 0.24, "Rh 4d": 0.14, "Ga 4s": 0.013, "Ga 4p": 0.16}}, "ground_state": {"method": "r²SCAN", "program": "our DFT code", "energy_above_hull_meV_per_atom": 0, "magnetic_order": "none"}, "notes_on_the_results": {"notes": ["Within 1.5 eV of the Fermi level the density of states, per eV and atom and averaged over about 0.1 eV, is highest (1.13) at the lower end of that range. Within 1.5 eV of the Fermi level it is lowest (0.15) at −0.10 eV."]}, "run_times": {"this_property": ["Our DFT code, r²SCAN single point with density of states, 2 runs (6 atoms, 320 k-points, 2,025-point k-mesh for the density of states): 30 to 39 s each on 4 vCPUs (AMD EPYC).", "Of these, the runs added for the analysis of the shells (methods run: r²SCAN) used 2.6 vCPU-minutes.", "Of these, the runs added for the analysis of the Fermi level (methods run: r²SCAN) used 2.0 vCPU-minutes.", "A calculation may also rest on runs that weren't added for it."]}}